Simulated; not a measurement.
{"formula": "Y2AgZn5", "space_group": "Cmcm", "property": "orbital make-up of the electronic states", "method": {"name": "r²SCAN, with Löwdin's projections of the states", "program": "our DFT code", "known_error": "In our tests on 61 crystals, our DFT code and VASP agreed within 0.05 eV on a centre and 1 point on a share nine times in ten, but another choice of orbitals often changes a share by 10 to 60% of itself, and typically moves a centre by 0.1 eV, or by 0.3 for an early metal's d and 0.7 for a metal's p."}, "notes": ["Our DFT code projects the states on free atoms' orbitals, made orthogonal by Löwdin's method, and our own script averages over energy, so counts and shares are approximate.", "A shell's centre is the mean energy of the middle 80% of its filled states, over all its element's atoms, and its marks are the means around their 10% and 90% points. Its count includes its share of the bonds, so a formally empty shell has one too.", "In our tests against measurement (in arXiv:1505.05245 and arXiv:2007.11150), r²SCAN put the d states of Zn and Cd 1.6 to 3.2 eV too high.", "Energies are from the Fermi level, and states are counted down to −12 eV, or −17 for Y 4d and Zn 3d. A shell may have gaps between its marks, so its centre is a mean and needn't be a level. Weight in a distant band can pull a mark far out, and the centre too.", "Densities of states are of both spins, and are converged to about 5%, except beside narrow peaks and in dips. Those at the Fermi level are averaged over about 0.1 eV, so beside a steep edge they take in its tail.", "The d shell of Y is wide enough to take in part of the neighbours' states, so its weight in the filled states and at the Fermi level can be too high."], "caution": "Some of these results are doubtful; see the notes after them.", "structure": {"cell": {"a": 4.227, "b": 16.037, "c": 8.949}, "sites": [["Y", "4a", 0, 0, 0], ["Y", "4c", 0, 0.1976, 0.25], ["Ag", "4c", 0, 0.5521, 0.25], ["Zn", "4c", 0, 0.393, 0.25], ["Zn", "8f", 0, 0.1873, 0.6087], ["Zn", "8f", 0, 0.3481, 0.5198]], "relaxed_in": "r²SCAN", "starting_structure": "a calculated one from the Alexandria database"}, "values": {"filled_shells": {"Y 4d": {"electrons_per_atom": 2.5, "centre_eV": -2.0, "lower_mark_eV": -6.0, "upper_mark_eV": -0.3}, "Ag 4d": {"electrons_per_atom": 9.8, "centre_eV": -5.25, "lower_mark_eV": -6.0, "upper_mark_eV": -4.7}, "Zn 3d": {"electrons_per_atom": 10.0, "centre_eV": -7.44, "lower_mark_eV": -8.0, "upper_mark_eV": -6.9}}, "states_at_the_fermi_level_per_eV_per_atom": 0.49, "mean_states_per_eV_per_atom_in_ranges_from_the_fermi_level": {"−1.5 to 0 eV": 0.48, "−0.3 to 0 eV": 0.47, "0 to 0.3 eV": 0.57, "0 to 1.5 eV": 0.43}, "shares_at_the_fermi_level_percent": {"Y 4d": 53, "Ag 4d": 1, "Zn 3d": 1, "the rest": 44}, "states_at_the_fermi_level_per_eV_per_atom_of_its_element": {"Y 4d": 1.03, "Ag 4d": 0.053, "Zn 3d": 0.009}}, "ground_state": {"method": "r²SCAN", "program": "our DFT code", "energy_above_hull_meV_per_atom": 38, "magnetic_order": "none"}, "notes_on_the_results": {"notes": ["Within 1.5 eV of the Fermi level the density of states, per eV and atom and averaged over about 0.1 eV, is highest (0.68) at −0.65 eV. It stays above half of that from −1.28 to +0.88 eV. Within 1.5 eV of the Fermi level it is lowest (0.23) at +1.20 eV.", "The rest of the states lies in shells that aren't named, such as most elements' outer s, or in no orbital, as between the atoms. At the Fermi level it is so large that the named shells are a poor description. Most metals' empty p shells aren't projected on, so their neighbours' counts and shares take in part of that weight."]}, "run_times": {"this_property": ["Our DFT code, r²SCAN single point with density of states (16 atoms, 324 k-points, 2,048-point k-mesh for the density of states): 2.2 min on 16 vCPUs (Intel Xeon)."]}}